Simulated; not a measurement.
{"formula": "SrAu3Al2", "space_group": "Pnma", "property": "surface energy and work function", "of": {"face": "(1 0 1)", "termination": "Sr, with 2 Au at 0.42 Å beneath it as cut"}, "method": {"name": "r²SCAN on a slab", "program": "dft", "known_error": "In our r²SCAN tests, work functions were 0.2 eV too low on average and up to 0.7 (37 faces of 16 crystals), and five elements' mean surface energies within 21% of measurement; compounds' are untested."}, "notes": ["The surface stress is rough: in our test on one face of a metal, it went from 0.8 to 1.9 N/m with the mesh and the thickness.", "The cut breaks 14.6 Sr–Al (3.69 to 3.88 Å), 14.6 Sr–Au (3.33 to 4.08 Å), 9.7 Au–Al (2.55 to 2.64 Å), 4.9 Sr–Sr (4.21 Å) and 2.4 Au–Au (2.81 Å) bonds per nm², for the two new faces together.", "The slab is bare and stoichiometric. A learned potential (PET-OMat) chose its cut and starting positions, from which r²SCAN relaxed it. A reconstruction may have been missed, and no other thickness was tried.", "The values leave out spin–orbit coupling."], "values": {"surface_energy_J_per_m2": 0.95, "work_function_eV": 3.32, "tensile_surface_stress_averaged_over_directions_N_per_m": 0.5, "outer_atoms_move_out_from_slab_middle_A": {"Sr": -0.33}}, "structure": {"cell": {"a": 13.21, "b": 5.512, "c": 6.904}, "sites": [["Sr", "4c", 0.0896, 0.25, 0.1538], ["Au", "4c", 0.2838, 0.25, 0.846], ["Au", "4c", 0.3069, 0.25, 0.4417], ["Au", "4c", 0.493, 0.25, 0.9068], ["Al", "8d", 0.1515, 0.4999, 0.6412]], "relaxed_in": "r²SCAN", "starting_structure": "a calculated one from the Materials Project", "slab": {"atoms": 48, "thickness_A": 12.2, "surface_cell": {"a": 5.51, "b": 14.91, "gamma": 90.0}}}, "ground_state": {"method": "r²SCAN", "program": "dft", "energy_above_hull_meV_per_atom": 0, "magnetic_order": "none"}, "notes_on_the_results": {"notes": ["Another cut of this face gives 0.99 J/m²."]}, "run_times": {"this_property": ["The learned potential PET-OMat, first guess at the structure, which DFT may not use (24 atoms): 9 s on 4 vCPUs (Intel Xeon).", "The learned potential PET-OMat, screening and relaxations of candidate slabs, 3 runs (at most 112 atoms): from 80 s (1 face) to 5.5 min (13 faces) on 16 vCPUs (AMD EPYC), summing to 8.3 min.", "r²SCAN relaxation in a fixed cell (24 atoms, 42 k-points, cell with vacuum, 4 steps): 89 s on 4 vCPUs (Intel Xeon 6975P-C).", "r²SCAN relaxation in a fixed cell, 4 runs (48 atoms, 21 k-points, cell with vacuum): from 77 s (7 steps) to 1.7 min (6 steps) on 16 vCPUs (AMD EPYC), summing to 5.9 min.", "r²SCAN single point, 4 runs: from 2.4 min (24 atoms, 440 k-points) to 6.3 min (48 atoms, 40 k-points, cell with vacuum) on 4 vCPUs, summing to 14 min.", "r²SCAN single point, 4 runs: from 47 s (24 atoms, 500 k-points) to 1.8 min (48 atoms, 40 k-points, cell with vacuum) on 16 vCPUs (AMD EPYC), summing to 5.5 min.", "Together these used 6.3 vCPU-hours.", "These runs were for 5 cuts of its faces together."]}}